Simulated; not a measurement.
{"formula": "Cs2PbGeO4", "space_group": "Pmmn", "property": "orbital make-up of the electronic states", "method": {"name": "r²SCAN, with Löwdin's projections of the states", "program": "our DFT code", "known_error": "In our tests on 61 crystals, our DFT code and VASP agreed within 0.05 eV on a centre and 1 point on a share nine times in ten, but another choice of orbitals often changes a share by 10 to 60% of itself, and typically moves a centre by 0.1 eV, or by 0.3 for an early metal's d and 0.7 for a metal's p."}, "notes": ["Our DFT code projects the states on free atoms' orbitals, made orthogonal by Löwdin's method, and our own script averages over energy, so counts and shares are approximate.", "A shell's centre is the mean energy of the middle 80% of its filled states, over all its element's atoms, and its marks are the means around their 10% and 90% points. Its count includes its share of the bonds, so a formally empty shell has one too.", "What a shell has below the lowest energy that is counted, as in the 2s bands of N, O and F, is left out, so its count can be short.", "Energies are from the valence-band top, and states are counted down to −12 eV, or −17 for Cs 5p, Pb 6s and Ge 4s. A shell may have gaps between its marks, so its centre is a mean and needn't be a level. Weight in a distant band can pull a mark far out, and the centre too.", "The shares of the highest filled and the lowest empty state are means over any states that are degenerate with them. Those within 0.3 eV can differ, since a flatter band nearby can outweigh that state.", "The rest of the states lies in shells that aren't named, such as most elements' outer s, or in no orbital, as between the atoms. Most metals' empty p shells aren't projected on, so their neighbours' counts and shares take in part of that weight.", "The empty d shell of Cs isn't projected on, so the other atoms' shares take in part of that weight.", "These states are calculated without spin–orbit coupling, which would split Cs 5p and Pb 6p.", "The remaining notes are on the crystal's structure and ground state.", "The gap in r²SCAN is typically 20 to 30% too narrow, by our tests.", "With spin–orbit coupling a gap in r²SCAN is usually too narrow, so it needn't be nearer the real one than the gap without."], "values": {"filled_shells": {"Cs 5p": {"electrons_per_atom": 5.9, "centre_eV": -7.19, "lower_mark_eV": -7.8, "upper_mark_eV": -6.4}, "Pb 6s": {"electrons_per_atom": 1.7, "centre_eV": -5.86, "lower_mark_eV": -8.3, "upper_mark_eV": -0.9}, "Pb 6p": {"electrons_per_atom": 1.1, "centre_eV": -3.03, "lower_mark_eV": -7.0, "upper_mark_eV": -0.7}, "Ge 4s": {"electrons_per_atom": 0.5, "centre_eV": -6.51, "lower_mark_eV": -8.5, "upper_mark_eV": -4.3}, "Ge 4p": {"electrons_per_atom": 1.0, "centre_eV": -3.33, "lower_mark_eV": -6.1, "upper_mark_eV": -1.6}, "O 2p": {"electrons_per_atom": 5.1, "centre_eV": -1.71, "lower_mark_eV": -5.1, "upper_mark_eV": -0.5}}, "shares_within_0.3_eV_of_the_valence_band_top_percent": {"O 2p": 81, "Pb 6s": 9, "Pb 6p": 5, "the rest": 4}, "shares_within_0.3_eV_of_the_conduction_band_bottom_percent": {"Pb 6p": 51, "O 2p": 7, "Ge 4p": 4, "Ge 4s": 4, "Pb 6s": 2, "the rest": 32}, "shares_of_the_highest_filled_state_percent": {"O 2p": 80, "Pb 6s": 10, "Pb 6p": 6, "the rest": 4}, "shares_of_the_lowest_empty_state_percent": {"Pb 6p": 53, "Ge 4p": 9, "O 2p": 5, "the rest": 32}}, "structure": {"origin_choice": 2, "cell": {"a": 6.18, "b": 8.055, "c": 6.888}, "sites": [["Cs", "4e", 0.25, 0.0099, 0.221], ["Pb", "2a", 0.25, 0.25, 0.7158], ["Ge", "2b", 0.25, 0.75, 0.6473], ["O", "4e", 0.25, 0.5654, 0.7806], ["O", "4f", 0.5151, 0.25, 0.5057]], "relaxed_in": "r²SCAN", "starting_structure": "a calculated one from the Alexandria database"}, "ground_state": {"method": "r²SCAN", "program": "our DFT code", "energy_above_hull_meV_per_atom": 39, "magnetic_order": "none"}, "notes_on_the_results": {"notes": ["The highest energy at which Cs 5p holds most of the states is −6.67 eV, and the next band begins 0.20 eV above that."]}, "run_times": {"this_property": ["Our DFT code, r²SCAN single point with density of states (16 atoms, 48 k-points, 504-point k-mesh for the density of states): 13 s on 16 vCPUs (AMD EPYC)."]}}